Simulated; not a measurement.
{"material": "amorphous SiO₂/largely crystalline HfO₂ with an oxide layer of 50% Pa and 50% Ta, at 3.6×10¹⁴ cations/cm²", "family": "thinner and thicker dipole layers between amorphous silica and largely crystalline hafnia", "design": {"dopant": "Ta", "codopant": "Pa", "share": 50, "cations": 4}, "added_cations_1e14_per_cm2": {"Pa": 1.81, "Ta": 1.81}, "method": "Learned potentials made this structure. NEP89 quenched the two films, and PET-MAD relaxed them, and then, with every mass set to 25 u, melted the middle of the stack at 5000 K, held it at 3200 K for 4.5 ps, cooled it to 1400 K in 9 ps and then to 100 K, and relaxed it. r²SCAN at 500 eV (PAW, Γ point, dipole correction) then relaxed it for up to 12 steps, towards 0.12 eV/Å. Atoms tagged 0 stayed where the potentials put them, and those tagged 2 moved as one body. The undoped stacks' and crystalline oxides' values were calculated beforehand in the DFT code, with the same PAW files. A threshold shift is the vacuum step of a blank, which is the same stack with a layer of HfO₂, less this stack's. The blank's layer has as many cations as this one. What HSE06 adds to the blank is taken from a blank with eight. No cell was tested for whether bonds still join the silica to the hafnia.", "check_against_measurements": "At this dose the method failed its check. With La, Al and Y, mean shifts from the blank were 0.165 V off, where predicting no shift gives 0.166, though the three came out in the measured order. From the stack with no layer, which wasn't the check's zero, they were 0.05 V off. The measured values were interpolated or scaled from other doses, and the other elements and quantities are unchecked at this one. No measured shift was compared for Pa. Measured with Ta alone, in other stacks: about +0.1 V from a cap of unknown dose (Sato et al., VLSI Symposium 2008).", "limits": "There is no silicon channel, gate metal or fixed charge, and the layer was put at the interface by hand. The potentials have no explicit long-range electrostatics. PET-MAD's energies favour large dipoles more than r²SCAN's do, so it probably exaggerates differences between layers. The slab's free faces can set its gap. The melt's height is fixed by an assumed volume for each oxide, which the added thickness mostly repeats.", "note": "This is one small glass. Its step scatters from glass to glass by 0.6 to 1.2 V, depending on the layer, so only the mean of many is a prediction. A state's shares are as the DFT code divides it among the atoms, and another division would give other shares.", "zero_of_the_shifts": "The blank only adds HfO₂ to HfO₂, which should shift nothing, yet its vacuum step lies 0.21 ± 0.05 V from that of the stack with no layer, for an unknown cause. So the zero of these shifts is unsure by about that much, and those from the blank were mostly more negative than the measured ones.", "threshold_shift_of_all_cells_V": {"mean": -0.216, "standard_error": 0.064, "cells": 125, "mean_from_the_stack_with_no_layer": -0.003}, "r2SCAN": {"vacuum_step_hafnia_less_silica_eV": -1.715, "slab_gap_eV": 3.331, "highest_filled_state_shares": {"O": 0.92, "Si": 0.0, "Hf": 0.03, "Pa": 0.04, "Ta": 0.0}, "lowest_empty_state_shares": {"O": 0.1, "Si": 0.0, "Hf": 0.01, "Pa": 0.89, "Ta": 0.0}, "threshold_shift_V": -0.137, "largest_force_left_eV_per_angstrom": 0.088, "dopants": {"Pa": {"effective_coordination_number": 5.74, "oxygen_bond_angstrom": 2.206, "share_of_its_oxygens_on_Si": 0.09, "share_of_its_oxygens_on_Hf": 0.64}, "Ta": {"effective_coordination_number": 4.75, "oxygen_bond_angstrom": 1.93, "share_of_its_oxygens_on_Si": 0.0, "share_of_its_oxygens_on_Hf": 0.8}}, "Si_O_Si_bridges": 46, "oxygens_on_one_Si": 4, "O_O_bonds": 0}, "structure_from_the_learned_potentials": {"cell_angstrom": [10.5, 10.5, 28.0], "elements": "O O O O Si O Si O O O O O Si O O Si Si Si O Si Si O O O Si O Si O O Si O O O Si O O O O O Si Si O O Si O O O O O Si Si O O O O O O Si Si O Si O O O Si Si O O Si O O Si O O Hf Hf O O O O O O O O O Hf Hf O Hf O Hf Hf Hf Hf O O Hf O Hf O O O O O O O O Hf Hf O Hf Hf Hf O O O Hf O O O O O O Hf O Hf O O O O O O Hf Hf O O O Hf O O O O Hf Hf Pa Ta O Ta O O O O O Pa O O O O", "tags": "10110000110111101011100100001110110111110001000101110100000011100101001011211212112221121211122221221211121222221122222121121111121221211112221211111111111111", "positions_angstrom": [[4.357, 7.638, 10.313], [8.443, 6.073, 7.691], [5.535, 3.563, 11.082], [5.175, 9.905, 11.652], [9.724, 2.888, 8.172], [2.887, 0.908, 7.877], [4.263, 3.494, 6.845], [10.034, 6.24, 5.681], [0.74, 9.36, 9.992], [0.815, 10.326, 12.591], [4.219, 4.968, 6.178], [9.718, 6.404, 10.228], [3.682, 1.746, 9.059], [3.721, 5.072, 10.192], [1.038, 2.622, 12.648], [7.697, 0.242, 5.702], [0.165, 1.308, 12.897], [8.454, 5.959, 6.058], [7.009, 1.267, 10.981], [1.675, 4.083, 12.954], [3.918, 3.718, 11.026], [3.634, 6.554, 8.04], [2.22, 6.694, 5.875], [9.403, 1.257, 11.922], [1.938, 1.7, 6.79], [7.77, 4.581, 5.468], [6.352, 8.117, 5.962], [4.83, 7.526, 5.817], [7.444, 5.094, 9.777], [5.94, 0.198, 10.483], [8.15, 3.478, 11.544], [3.028, 2.708, 6.089], [8.924, 8.79, 8.805], [8.892, 5.51, 9.142], [8.655, 2.882, 6.985], [9.096, 2.024, 9.424], [4.604, 7.675, 12.964], [10.35, 1.174, 14.463], [4.963, 0.842, 9.368], [8.43, 2.016, 10.92], [7.491, 9.409, 8.345], [9.236, 10.458, 5.258], [0.541, 7.594, 7.776], [1.191, 9.147, 11.544], [6.641, 9.567, 5.23], [3.904, 3.24, 8.437], [10.012, 4.357, 8.807], [6.758, 9.568, 9.728], [6.643, 8.289, 7.544], [3.388, 6.524, 9.633], [6.906, 4.458, 11.189], [2.771, 9.118, 11.67], [7.672, 0.173, 7.336], [0.858, 5.129, 11.993], [0.144, 10.117, 7.543], [0.609, 8.67, 5.375], [5.844, 3.1, 6.674], [0.024, 8.908, 8.624], [0.727, 7.261, 6.176], [7.322, 1.73, 5.15], [0.602, 6.434, 11.092], [9.886, 1.873, 19.201], [1.836, 6.74, 10.072], [1.306, 0.767, 5.618], [0.179, 10.134, 5.913], [4.265, 8.551, 11.668], [0.671, 2.4, 7.591], [6.649, 5.577, 12.299], [3.73, 6.478, 6.442], [7.495, 7.1, 5.416], [3.189, 2.318, 10.511], [7.357, 3.101, 6.056], [7.402, 1.855, 18.336], [3.544, 3.642, 17.096], [7.459, 7.147, 22.422], [2.468, 3.59, 18.825], [5.081, 5.387, 19.182], [8.607, 1.897, 22.85], [0.666, 6.573, 16.565], [8.933, 3.649, 21.037], [3.629, 10.456, 17.604], [10.247, 9.152, 19.27], [3.357, 5.394, 22.847], [0.959, 3.644, 20.844], [0.92, 8.897, 22.802], [1.803, 10.378, 18.792], [9.556, 3.68, 18.336], [8.608, 8.895, 22.85], [6.047, 3.542, 18.672], [6.208, 3.649, 20.837], [3.849, 7.142, 18.259], [2.106, 5.282, 16.304], [0.304, 7.217, 18.384], [7.46, 3.647, 22.423], [3.363, 8.901, 22.846], [6.167, 8.899, 22.791], [4.799, 8.899, 21.317], [2.378, 9.499, 15.287], [10.051, 8.898, 21.328], [3.362, 1.898, 22.846], [7.712, 4.671, 18.815], [3.678, 3.647, 21.029], [6.58, 2.384, 14.606], [3.22, 3.982, 12.451], [9.779, 8.847, 16.949], [3.683, 7.148, 21.037], [3.539, 6.672, 16.399], [4.798, 1.899, 21.316], [7.462, 0.146, 22.423], [0.918, 1.899, 22.805], [10.05, 1.898, 21.329], [2.212, 3.646, 22.427], [5.637, 0.175, 18.56], [8.897, 3.28, 16.513], [8.932, 7.15, 21.032], [6.162, 5.398, 22.794], [2.212, 7.147, 22.427], [6.209, 7.146, 20.835], [0.961, 7.15, 20.843], [6.224, 3.66, 16.73], [3.682, 0.15, 21.03], [0.946, 3.8, 17.573], [8.645, 7.092, 17.954], [2.217, 0.147, 22.428], [5.506, 9.159, 15.495], [9.147, 0.144, 18.251], [2.29, 1.735, 19.228], [2.409, 5.722, 18.604], [4.904, 1.982, 19.258], [0.915, 5.402, 22.795], [0.611, 0.374, 17.32], [8.605, 5.4, 22.846], [4.796, 5.397, 21.319], [4.767, 3.044, 15.431], [6.166, 1.9, 22.79], [2.151, 8.35, 18.464], [10.176, 5.439, 19.248], [7.115, 6.573, 18.992], [7.364, 9.612, 18.251], [8.935, 0.147, 21.037], [0.961, 0.146, 20.847], [6.21, 0.147, 20.837], [5.647, 6.244, 13.826], [10.046, 5.401, 21.322], [7.538, 8.338, 16.192], [7.478, 2.072, 16.195], [7.128, 6.716, 15.006], [4.027, 10.306, 15.742], [8.881, 8.914, 14.565], [4.642, 4.755, 14.548], [3.791, 1.389, 14.78], [8.512, 0.451, 16.294], [4.812, 8.888, 19.243], [0.166, 9.728, 15.288], [5.661, 1.035, 16.661], [0.52, 7.756, 12.06], [1.694, 4.532, 14.493], [6.002, 7.238, 17.556]]}, "structure_after_r2SCAN": {"cell_angstrom": [10.5, 10.5, 28.0], "elements": "O O O O Si O Si O O O O O Si O O Si Si Si O Si Si O O O Si O Si O O Si O O O Si O O O O O Si Si O O Si O O O O O Si Si O O O O O O Si Si O Si O O O Si Si O O Si O O Si O O Hf Hf O O O O O O O O O Hf Hf O Hf O Hf Hf Hf Hf O O Hf O Hf O O O O O O O O Hf Hf O Hf Hf Hf O O O Hf O O O O O O Hf O Hf O O O O O O Hf Hf O O O Hf O O O O Hf Hf Pa Ta O Ta O O O O O Pa O O O O", "tags": "10110000110111101011100100001110110111110001000101110100000011100101001011211212112221121211122221221211121222221122222121121111121221211112221211111111111111", "positions_angstrom": [[4.314, 7.66, 10.299], [8.443, 6.073, 7.691], [5.527, 3.554, 11.057], [5.162, 9.883, 11.651], [9.724, 2.888, 8.172], [2.887, 0.908, 7.877], [4.263, 3.494, 6.845], [10.034, 6.24, 5.681], [0.724, 9.363, 10.005], [0.763, 10.301, 12.633], [4.219, 4.968, 6.178], [9.704, 6.389, 10.241], [3.677, 1.747, 9.06], [3.72, 5.079, 10.2], [1.056, 2.598, 12.644], [7.697, 0.242, 5.702], [0.147, 1.309, 12.887], [8.454, 5.959, 6.058], [7.002, 1.254, 10.997], [1.683, 4.064, 12.954], [3.91, 3.717, 11.02], [3.634, 6.554, 8.04], [2.22, 6.694, 5.875], [9.411, 1.26, 11.888], [1.938, 1.7, 6.79], [7.77, 4.581, 5.468], [6.352, 8.117, 5.962], [4.83, 7.526, 5.817], [7.433, 5.086, 9.766], [5.933, 0.188, 10.492], [8.137, 3.472, 11.543], [3.028, 2.708, 6.089], [8.923, 8.787, 8.804], [8.886, 5.505, 9.141], [8.655, 2.882, 6.985], [9.079, 2.026, 9.414], [4.541, 7.642, 12.947], [10.29, 1.212, 14.453], [4.954, 0.845, 9.386], [8.414, 2.013, 10.906], [7.491, 9.409, 8.345], [9.236, 10.458, 5.258], [0.541, 7.594, 7.776], [1.161, 9.141, 11.562], [6.641, 9.567, 5.23], [3.904, 3.24, 8.437], [10.012, 4.357, 8.807], [6.754, 9.57, 9.725], [6.643, 8.289, 7.544], [3.37, 6.522, 9.627], [6.895, 4.447, 11.174], [2.742, 9.144, 11.689], [7.672, 0.173, 7.336], [0.865, 5.118, 12.004], [0.144, 10.117, 7.543], [0.609, 8.67, 5.375], [5.844, 3.1, 6.674], [0.024, 8.908, 8.624], [0.727, 7.261, 6.176], [7.322, 1.73, 5.15], [0.594, 6.415, 11.093], [9.872, 1.832, 19.262], [1.815, 6.723, 10.062], [1.306, 0.767, 5.618], [0.179, 10.134, 5.913], [4.228, 8.55, 11.663], [0.671, 2.4, 7.591], [6.632, 5.561, 12.293], [3.73, 6.478, 6.442], [7.495, 7.1, 5.416], [3.168, 2.327, 10.504], [7.357, 3.101, 6.056], [7.423, 1.815, 18.395], [3.472, 3.551, 17.069], [7.456, 7.095, 22.474], [2.453, 3.485, 18.859], [5.128, 5.336, 19.226], [8.604, 1.846, 22.901], [0.588, 6.408, 16.662], [8.93, 3.597, 21.088], [3.597, 10.375, 17.641], [10.201, 9.139, 19.306], [3.354, 5.342, 22.899], [0.957, 3.593, 20.896], [0.918, 8.845, 22.854], [1.753, 10.299, 18.825], [9.531, 3.646, 18.396], [8.606, 8.844, 22.902], [6.081, 3.484, 18.744], [6.205, 3.598, 20.889], [3.782, 7.078, 18.274], [2.059, 5.168, 16.349], [0.172, 7.192, 18.379], [7.457, 3.595, 22.475], [3.36, 8.849, 22.898], [6.164, 8.847, 22.843], [4.796, 8.848, 21.368], [2.318, 9.511, 15.312], [10.048, 8.846, 21.379], [3.359, 1.846, 22.898], [7.712, 4.651, 18.848], [3.676, 3.595, 21.081], [6.579, 2.339, 14.647], [3.232, 3.975, 12.46], [9.756, 8.771, 16.943], [3.68, 7.096, 21.088], [3.428, 6.61, 16.428], [4.796, 1.847, 21.368], [7.46, 0.094, 22.475], [0.915, 1.847, 22.856], [10.047, 1.846, 21.38], [2.209, 3.594, 22.478], [5.573, 0.107, 18.605], [8.861, 3.246, 16.575], [8.929, 7.099, 21.083], [6.159, 5.346, 22.846], [2.209, 7.095, 22.479], [6.206, 7.094, 20.887], [0.958, 7.098, 20.895], [6.171, 3.576, 16.793], [3.679, 0.098, 21.082], [0.913, 3.72, 17.646], [8.537, 7.065, 17.941], [2.214, 0.095, 22.48], [5.45, 9.112, 15.511], [9.085, 0.134, 18.336], [2.313, 1.62, 19.27], [2.509, 5.579, 18.676], [4.898, 1.935, 19.301], [0.912, 5.35, 22.847], [0.551, 0.342, 17.361], [8.602, 5.348, 22.898], [4.793, 5.345, 21.37], [4.739, 3.024, 15.449], [6.163, 1.848, 22.842], [2.072, 8.264, 18.472], [10.158, 5.416, 19.284], [7.009, 6.546, 19.003], [7.32, 9.57, 18.301], [8.932, 0.095, 21.089], [0.958, 0.094, 20.899], [6.207, 0.095, 20.889], [5.62, 6.234, 13.8], [10.043, 5.349, 21.374], [7.522, 8.333, 16.208], [7.453, 2.035, 16.238], [7.075, 6.765, 14.994], [3.99, 10.266, 15.765], [8.865, 8.94, 14.619], [4.67, 4.736, 14.564], [3.793, 1.362, 14.812], [8.502, 0.4, 16.354], [4.769, 8.825, 19.298], [0.102, 9.821, 15.359], [5.662, 0.955, 16.717], [0.513, 7.738, 12.058], [1.695, 4.478, 14.505], [5.927, 7.212, 17.56]]}, "run_times": ["melt and quench of 2 cells with the learned potential PET-MAD, 64 runs (158 atoms): 1,996 to 6,061 s each on 4 vCPUs (AMD EPYC, Intel Xeon).", "r²SCAN relaxation, 128 runs (158 atoms): 222 to 3,724 s each on 16 vCPUs (AMD EPYC, Intel Xeon).", "HSE06 single point, 4 runs (158 atoms): 370 to 707 s each on 16 vCPUs (AMD EPYC, Intel Xeon)."]}